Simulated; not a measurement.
{"formula": "Hf2TiCu", "space_group": "P4/mmm", "property": "plasma frequency and Fermi velocity", "method": {"name": "r²SCAN", "program": "The DFT code and BoltzTraP2 26.3.1", "known_error": "In our tests on 28 metals, its plasma frequencies missed the measured ones by 13% in the median and were mostly too high, most of all in the magnets Fe and FeSn, at 1.7 and 2.6 times the measured."}, "notes": ["BoltzTraP2 interpolated the bands from 1650 irreducible k-points. The sums over the Fermi surface are at 300 K, without spin–orbit coupling. The plasma frequency is Drude's, unscreened. All electrons are taken to have one mean free path λ, which isn't calculated. Correlations that make electrons heavier are left out."], "structure": {"cell": {"a": 3.077, "c": 7.685}, "sites": [["Hf", "2g", 0, 0, 0.2672], ["Ti", "1c", 0.5, 0.5, 0], ["Cu", "1d", 0.5, 0.5, 0.5]], "relaxed_in": "r²SCAN", "starting_structure": "a calculated one from the Alexandria database"}, "values": {"plasma_frequency_eV": 3.32, "rms_fermi_velocity_1e5_m_per_s": 3.21, "resistivity_times_mean_free_path_1e-16_ohm_m2": 15.7, "lowest_plasma_frequency_eV": 2.72, "highest_plasma_frequency_eV": 3.58, "resistivity_times_mean_free_path_along_best_axis_1e-16_ohm_m2": 13.5, "resistivity_times_mean_free_path_along_worst_axis_1e-16_ohm_m2": 23.4}, "ground_state": {"method": "r²SCAN", "program": "dft", "energy_above_hull_meV_per_atom": 58, "magnetic_order": "none"}, "notes_on_the_results": {"notes": ["The plasma frequency is 3.58 eV in the ab plane and 2.72 along c, with a root mean square of 3.32. On their own k-mesh, these sums have 0.74 states per eV and atom at the Fermi level.", "The resistivity times λ is 13.5 × 10⁻¹⁶ Ω m² in the ab plane and 23.4 along c, with a harmonic mean of 15.7."]}, "run_times": {"this_property": ["r²SCAN single point with band energies, 6 runs (4 atoms, 588 k-points): from 7 s (bands at 105 k-points) to 15 s (bands at 654 k-points) on 4 vCPUs (AMD EPYC), summing to 57 s.", "r²SCAN single point with band energies (4 atoms, 588 k-points, bands at 1,650 k-points): 15 s on 16 vCPUs (AMD EPYC).", "BoltzTraP2, band interpolation and Boltzmann transport, 4 runs (4 atoms, 5 bands): from 4 s (105 irreducible k-points) to 18 s (1,650 irreducible k-points) on 4 vCPUs, summing to 31 s.", "Together these used 9.9 vCPU-minutes."]}}